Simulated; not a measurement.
{"material": "amorphous SiO₂/largely crystalline HfO₂ with an oxide layer of 75% La and 25% Mg", "family": "dipole layers between amorphous silica and largely crystalline hafnia", "design": {"dopant": "La", "codopant": "Mg", "share": 25}, "added_cations_1e14_per_cm2": {"La": 5.44, "Mg": 1.81}, "method": "Learned potentials made this structure. NEP89 quenched the two films, and PET-MAD relaxed them, and then, with every mass set to 25 u, melted the middle of the stack at 5000 K, held it at 3200 K for 4.5 ps, cooled it to 1400 K in 9 ps and then to 100 K, and relaxed it. r²SCAN at 500 eV (PAW, Γ point, dipole correction) then relaxed it for up to 12 steps, towards 0.12 eV/Å. Atoms tagged 0 stayed where the potentials put them, and those tagged 2 moved as one body. The undoped stacks' and crystalline oxides' values were calculated beforehand in the DFT code, with the same PAW files. A threshold shift is the vacuum step of a blank, which is the same stack with a layer of HfO₂, less this stack's.", "check_against_measurements": "This method missed its check: for six elements, differences between mean shifts were 0.32 V off, where 0.25 was allowed and predicting no change gives 0.44. That supports a large change's direction, and not its size. The other quantities are unchecked.", "limits": "There is no silicon channel, gate metal or fixed charge, and the layer was put at the interface by hand. The potentials have no explicit long-range electrostatics. PET-MAD's energies favour large dipoles more than r²SCAN's do, so it probably exaggerates differences between layers. The slab's free faces can set its gap. The melt's height is fixed by an assumed volume for each oxide, which the added thickness mostly repeats.", "note": "This is one small glass. Its step scatters from glass to glass by 0.6 to 1.2 V, depending on the layer, so only the mean of many is a prediction. A state's shares are as the DFT code divides it among the atoms, and another division would give other shares.", "zero_of_the_shifts": "The blank only adds HfO₂ to HfO₂, which should shift nothing, yet its vacuum step lies 0.26 ± 0.05 V from that of the stack with no layer, for an unknown cause. So the zero of these shifts is unsure by about that much, and those from the blank were mostly more negative than the measured ones.", "threshold_shift_of_all_cells_V": {"mean": -0.544, "standard_error": 0.069, "cells": 126, "mean_from_the_stack_with_no_layer": -0.279}, "r2SCAN": {"vacuum_step_hafnia_less_silica_eV": 0.605, "slab_gap_eV": 3.431, "highest_filled_state_shares": {"O": 0.95, "Si": 0.0, "Hf": 0.04, "La": 0.0, "Mg": 0.0}, "lowest_empty_state_shares": {"O": 0.62, "Si": 0.34, "Hf": 0.0, "La": 0.03, "Mg": 0.0}, "threshold_shift_V": -2.224, "largest_force_left_eV_per_angstrom": 0.092, "dopants": {"La": {"effective_coordination_number": 5.6, "oxygen_bond_angstrom": 2.437, "share_of_its_oxygens_on_Si": 0.62, "share_of_its_oxygens_on_Hf": 0.46}, "Mg": {"effective_coordination_number": 4.42, "oxygen_bond_angstrom": 1.959, "share_of_its_oxygens_on_Si": 0.33, "share_of_its_oxygens_on_Hf": 0.78}}, "Si_O_Si_bridges": 40, "oxygens_on_one_Si": 16, "O_O_bonds": 0}, "structure_from_the_learned_potentials": {"cell_angstrom": [10.5, 10.5, 29.0], "elements": "O O O O O O Si Si O Si Si O Si Si O O O Si O O O O O Si O Si O O O O O O Si O O Si Si Si O Si O O O O Si O O O Si O O Si Si Si O Si O O O Si O Si O O O Si O O O Si O O O Hf O Hf O O Hf O O O O O Hf Hf O O O O O O Hf O Hf O O O O Hf O O O O O O Hf Hf Hf Hf O O Hf O O O Hf Hf O O O Hf O O O Hf Hf Hf O Hf O O O Hf Hf O O Hf O O O O O Hf La La O Mg O O O La O La La Mg La O O O O O O", "tags": "0100101101011100000011111000011001011101100101010000111000100011111111112112211222121222121121121111222111121211222221222121222221211211121121111111111111111111111", "positions_angstrom": [[6.141, 8.973, 7.302], [8.334, 10.011, 13.549], [9.391, 1.949, 9.062], [10.166, 5.298, 6.256], [0.767, 7.602, 9.857], [6.963, 2.756, 8.414], [8.347, 3.188, 9.133], [2.183, 9.85, 12.528], [1.742, 6.793, 5.484], [4.346, 8.823, 10.534], [8.683, 5.002, 6.862], [8.874, 10.461, 11.172], [8.704, 0.154, 16.688], [9.475, 9.514, 12.525], [5.403, 3.307, 6.456], [3.148, 7.397, 7.66], [1.824, 9.548, 7.985], [3.17, 6.574, 6.256], [3.683, 3.306, 8.434], [4.172, 9.455, 9.051], [5.527, 9.532, 11.297], [9.699, 9.458, 16.222], [9.561, 5.68, 10.764], [2.963, 4.012, 9.825], [4.66, 7.242, 10.267], [0.199, 6.823, 6.006], [8.494, 9.266, 6.578], [4.538, 7.1, 5.527], [6.724, 8.22, 5.006], [4.811, 2.257, 11.942], [2.011, 4.869, 15.252], [7.877, 6.436, 6.64], [0.592, 8.653, 8.572], [1.695, 5.094, 9.884], [10.077, 9.801, 9.055], [9.036, 0.368, 9.563], [0.649, 6.165, 10.662], [0.058, 6.741, 13.56], [7.638, 0.006, 8.816], [8.136, 5.035, 11.249], [0.554, 9.925, 12.54], [3.407, 5.007, 6.507], [8.854, 4.558, 8.435], [7.769, 4.843, 12.782], [5.357, 8.448, 5.945], [8.432, 0.22, 18.308], [4.016, 9.436, 6.287], [2.958, 3.412, 13.274], [8.147, 7.855, 5.796], [7.968, 3.675, 6.176], [6.979, 1.038, 6.469], [7.304, 10.127, 7.289], [3.216, 2.305, 12.093], [5.309, 5.827, 9.895], [3.653, 10.044, 16.267], [4.506, 4.257, 7.423], [0.11, 7.644, 7.408], [5.345, 5.358, 8.336], [9.673, 5.646, 14.36], [3.329, 9.028, 7.735], [9.567, 7.525, 5.028], [6.842, 2.643, 6.804], [8.094, 3.474, 10.692], [5.318, 9.658, 14.205], [2.61, 0.892, 12.482], [3.976, 9.156, 14.959], [4.253, 4.752, 10.583], [0.882, 7.388, 14.831], [6.789, 5.735, 10.558], [2.153, 3.36, 14.76], [3.07, 2.389, 15.719], [2.914, 8.99, 11.37], [10.376, 3.686, 23.992], [2.181, 6.572, 16.332], [10.331, 7.947, 19.844], [10.374, 10.376, 22.466], [5.124, 9.258, 22.179], [5.161, 8.172, 18.052], [5.152, 6.75, 19.787], [5.123, 6.536, 21.98], [5.125, 4.006, 22.17], [6.872, 3.687, 23.989], [1.445, 3.08, 18.644], [8.624, 9.261, 22.174], [5.088, 1.598, 19.892], [6.874, 5.125, 22.46], [10.376, 6.492, 23.932], [10.372, 1.243, 23.943], [5.17, 0.313, 18.324], [1.623, 9.256, 22.175], [6.943, 5.362, 20.366], [3.335, 7.886, 19.863], [1.623, 7.784, 23.563], [3.363, 0.074, 20.261], [3.213, 4.071, 18.63], [8.625, 4.011, 22.177], [5.401, 4.841, 15.219], [10.412, 0.601, 20.326], [6.82, 2.607, 19.986], [5.46, 6.402, 16.381], [5.132, 1.285, 21.982], [8.624, 6.539, 21.977], [3.371, 8.932, 23.994], [1.934, 0.381, 18.124], [10.442, 5.434, 20.38], [2.009, 8.155, 17.627], [7.234, 4.069, 18.598], [1.624, 2.537, 23.568], [8.606, 6.835, 19.859], [5.123, 7.785, 23.566], [1.155, 5.771, 17.992], [6.855, 0.101, 20.342], [10.376, 5.123, 22.46], [3.374, 6.49, 23.935], [1.628, 6.533, 21.977], [10.372, 8.934, 23.99], [3.374, 10.37, 22.465], [3.413, 9.416, 18.407], [6.873, 6.493, 23.934], [6.874, 8.934, 23.992], [8.625, 1.291, 21.982], [1.728, 1.406, 19.831], [1.626, 4.004, 22.173], [6.038, 5.73, 18.163], [3.375, 3.684, 23.99], [3.375, 5.122, 22.46], [8.623, 7.789, 23.562], [5.126, 2.539, 23.564], [3.376, 1.242, 23.935], [6.772, 9.364, 18.683], [1.62, 1.284, 21.985], [3.387, 2.636, 20.169], [8.786, 5.505, 18.257], [6.874, 10.376, 22.467], [8.577, 1.404, 19.925], [8.202, 8.069, 18.21], [3.449, 5.333, 20.161], [8.624, 2.538, 23.569], [9.447, 1.472, 16.151], [9.064, 3.027, 18.982], [6.878, 1.244, 23.942], [4.972, 3.094, 18.244], [3.679, 5.632, 17.312], [1.445, 6.918, 19.758], [9.281, 7.126, 16.474], [5.451, 1.876, 16.218], [0.731, 2.6, 14.611], [7.095, 9.085, 14.82], [7.142, 10.372, 16.279], [6.677, 2.384, 14.07], [7.323, 3.331, 16.725], [5.521, 4.296, 13.14], [6.732, 7.954, 20.185], [1.252, 0.552, 15.931], [6.498, 0.682, 12.386], [10.426, 4.355, 18.755], [8.771, 3.382, 14.865], [9.554, 7.896, 12.794], [7.078, 7.326, 15.602], [1.018, 6.308, 12.26], [2.634, 9.393, 14.017], [3.94, 7.559, 15.395], [2.49, 2.768, 10.72]]}, "structure_after_r2SCAN": {"cell_angstrom": [10.5, 10.5, 29.0], "elements": "O O O O O O Si Si O Si Si O Si Si O O O Si O O O O O Si O Si O O O O O O Si O O Si Si Si O Si O O O O Si O O O Si O O Si Si Si O Si O O O Si O Si O O O Si O O O Si O O O Hf O Hf O O Hf O O O O O Hf Hf O O O O O O Hf O Hf O O O O Hf O O O O O O Hf Hf Hf Hf O O Hf O O O Hf Hf O O O Hf O O O Hf Hf Hf O Hf O O O Hf Hf O O Hf O O O O O Hf La La O Mg O O O La O La La Mg La O O O O O O", "tags": "0100101101011100000011111000011001011101100101010000111000100011111111112112211222121222121121121111222111121211222221222121222221211211121121111111111111111111111", "positions_angstrom": [[6.141, 8.973, 7.302], [8.61, 10.23, 13.539], [9.391, 1.949, 9.062], [10.166, 5.298, 6.256], [0.867, 7.654, 9.833], [6.963, 2.756, 8.414], [8.353, 3.19, 9.14], [2.41, 10.076, 12.569], [1.742, 6.793, 5.484], [4.482, 8.933, 10.556], [8.683, 5.002, 6.862], [9.012, 10.593, 11.155], [9.148, 0.534, 16.59], [9.718, 9.729, 12.5], [5.403, 3.307, 6.456], [3.148, 7.397, 7.66], [1.824, 9.548, 7.985], [3.17, 6.574, 6.256], [3.683, 3.306, 8.434], [4.172, 9.455, 9.051], [5.682, 9.713, 11.205], [10.217, 9.894, 16.162], [9.648, 5.762, 10.635], [2.994, 4.078, 9.796], [4.811, 7.342, 10.295], [0.199, 6.823, 6.006], [8.494, 9.266, 6.578], [4.538, 7.1, 5.527], [6.724, 8.22, 5.006], [5.041, 2.479, 11.766], [2.501, 5.359, 15.032], [7.877, 6.436, 6.64], [0.592, 8.653, 8.572], [1.722, 5.138, 9.771], [10.077, 9.801, 9.055], [9.055, 0.385, 9.542], [0.737, 6.21, 10.598], [0.326, 6.981, 13.461], [7.638, 0.006, 8.816], [8.25, 5.127, 11.176], [0.785, 10.21, 12.518], [3.407, 5.007, 6.507], [8.854, 4.558, 8.435], [8.012, 5.057, 12.73], [5.357, 8.448, 5.945], [8.936, 0.743, 18.203], [4.016, 9.436, 6.287], [3.261, 3.686, 13.145], [8.147, 7.855, 5.796], [7.968, 3.675, 6.176], [6.979, 1.038, 6.469], [7.304, 10.127, 7.289], [3.461, 2.506, 12.033], [5.348, 5.893, 9.881], [4.117, 10.552, 16.174], [4.506, 4.257, 7.423], [0.11, 7.644, 7.408], [5.345, 5.358, 8.336], [9.943, 5.96, 14.336], [3.329, 9.028, 7.735], [9.567, 7.525, 5.028], [6.842, 2.643, 6.804], [8.159, 3.531, 10.696], [5.637, 10.048, 14.097], [2.928, 1.089, 12.503], [4.32, 9.582, 14.912], [4.246, 4.873, 10.547], [1.194, 7.721, 14.627], [6.84, 5.742, 10.517], [2.548, 3.81, 14.676], [3.506, 2.866, 15.61], [3.09, 9.114, 11.456], [10.889, 4.321, 23.881], [2.534, 7.049, 16.189], [10.822, 8.566, 19.773], [10.887, 11.011, 22.355], [5.637, 9.893, 22.068], [5.629, 8.691, 17.977], [5.627, 7.34, 19.706], [5.636, 7.171, 21.869], [5.638, 4.641, 22.059], [7.385, 4.322, 23.878], [1.97, 3.714, 18.578], [9.137, 9.896, 22.062], [5.602, 2.137, 19.796], [7.387, 5.76, 22.349], [10.89, 7.127, 23.82], [10.885, 1.878, 23.832], [5.648, 0.83, 18.22], [2.136, 9.891, 22.064], [7.46, 5.964, 20.248], [3.791, 8.468, 19.773], [2.136, 8.419, 23.452], [3.868, 0.667, 20.156], [3.777, 4.591, 18.605], [9.138, 4.646, 22.066], [5.719, 5.213, 15.132], [10.923, 1.214, 20.214], [7.327, 3.181, 19.896], [5.811, 6.778, 16.288], [5.645, 1.92, 21.871], [9.137, 7.174, 21.866], [3.884, 9.567, 23.883], [2.42, 0.944, 18.041], [10.959, 6.034, 20.233], [2.527, 8.68, 17.491], [7.704, 4.607, 18.504], [2.137, 3.172, 23.457], [9.083, 7.419, 19.763], [5.636, 8.42, 23.455], [1.336, 6.455, 17.715], [7.348, 0.689, 20.218], [10.889, 5.758, 22.349], [3.888, 7.125, 23.824], [2.142, 7.168, 21.866], [10.885, 9.569, 23.879], [3.887, 11.006, 22.354], [3.89, 9.95, 18.323], [7.386, 7.128, 23.823], [7.387, 9.57, 23.881], [9.138, 1.926, 21.871], [2.236, 1.999, 19.738], [2.139, 4.639, 22.062], [6.345, 6.172, 18.102], [3.888, 4.319, 23.88], [3.888, 5.757, 22.35], [9.136, 8.424, 23.451], [5.639, 3.174, 23.453], [3.89, 1.877, 23.824], [7.249, 9.906, 18.572], [2.133, 1.919, 21.874], [3.911, 3.201, 20.126], [9.187, 6.05, 18.174], [7.387, 11.012, 22.356], [9.08, 1.963, 19.802], [8.687, 8.605, 18.108], [3.957, 5.928, 20.064], [9.138, 3.173, 23.458], [9.781, 1.853, 15.946], [9.561, 3.564, 18.821], [7.392, 1.879, 23.832], [5.458, 3.56, 18.151], [3.982, 6.095, 17.195], [1.885, 7.516, 19.596], [9.671, 7.551, 16.372], [5.819, 2.294, 16.17], [1.113, 3.077, 14.612], [7.361, 9.43, 14.815], [7.576, 10.675, 16.274], [6.869, 2.647, 13.975], [7.742, 3.857, 16.617], [5.726, 4.535, 13.098], [7.228, 8.537, 20.093], [1.653, 1.02, 15.882], [6.682, 0.896, 12.341], [10.885, 4.93, 18.619], [9.098, 3.75, 14.756], [9.843, 8.11, 12.647], [7.427, 7.678, 15.537], [1.16, 6.344, 12.166], [2.897, 9.725, 14.079], [4.357, 7.998, 15.324], [2.556, 2.862, 10.733]]}, "run_times": ["melt and quench of 2 cells with the learned potential PET-MAD, 64 runs (163 atoms): 2,056 to 5,463 s each on 4 vCPUs (AMD EPYC, Intel Xeon).", "r²SCAN relaxation, 126 runs (163 atoms): 130 to 1,142 s each on 16 vCPUs (AMD EPYC, Intel Xeon).", "HSE06 single point, 4 runs (163 atoms): 418 to 1,018 s each on 16 vCPUs (AMD EPYC, Intel Xeon)."]}